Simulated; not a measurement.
{"formula": "FeRh9Ir2", "space_group": "P4/mmm", "property": "altermagnetism and spin splitting", "method": {"name": "r²SCAN", "program": "dft", "known_error": "Its classing of a given order agreed with a second analysis for all 137 antiferromagnets in our tests, so it is as sure as the calculated order and structure."}, "notes": ["In the calculated order, spins are opposed in half of the Fe–Fe pairs at 3.80 Å and in all at 5.37 Å. The real crystal's pattern can be another.", "The values leave out spin–orbit coupling.", "The remaining notes are on the crystal's structure and ground state.", "r²SCAN puts the magnetic metals Cr, Fe and Co too low in energy beside many of their compounds, so one that has been made can seem unstable, most of all where that element is among its competing phases.", "r²SCAN can give a metal moments that are too large, or that the real one lacks, and can choose the wrong order."], "values": {"is_altermagnet": false, "largest_spin_moment_within_a_sphere_μB": 3.37}, "structure": {"cell": {"a": 3.798, "c": 11.402}, "sites": [["Fe", "1a", 0, 0, 0], ["Rh", "1c", 0.5, 0.5, 0], ["Rh", "2e", 0, 0.5, 0.5], ["Rh", "2h", 0.5, 0.5, 0.3334], ["Rh", "4i", 0, 0.5, 0.1655], ["Ir", "2g", 0, 0, 0.332]], "relaxed_in": "r²SCAN", "starting_structure": "a calculated one from the Alexandria database"}, "ground_state": {"method": "r²SCAN", "program": "dft", "energy_above_hull_meV_per_atom": 24, "magnetic_order": "antiferromagnetic"}, "notes_on_the_results": {"notes": ["It isn't an altermagnet, since a translation takes one spin's atoms to the other's, which makes the two spins' bands the same at every k-point. None of the orders that were searched is one."]}}